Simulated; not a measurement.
{"formula": "BaAg2GeSe2S2", "space_group": "C2", "property": "Seebeck coefficient against doping and temperature", "of": {"carriers": "holes"}, "method": {"name": "Boltzmann equation at a constant relaxation time, on r²SCAN's bands with spin–orbit coupling and without rVV10", "program": "The DFT code and BoltzTraP2 26.3.1", "known_error": "In our tests on 18 doped crystals with gaps under 1 eV in r²SCAN, it missed 76 measured coefficients by 24 μV/K in the median, and nine in ten by under 100."}, "notes": ["BoltzTraP2 interpolated the bands from 239 k-points that symmetry leaves distinct, and misses further points near the edges by about 1 meV.", "Each mass is that of one parabolic band with as many holes and the same conductivity or Seebeck coefficient. Those are of the holes alone, and count the undoped crystal's own among them.", "The values without an axis are for grains of all orientations side by side. In so low a symmetry the axes are the conductivity's principal ones, which are found anew at each doping and temperature.", "While one sign of carrier conducts, the coefficient depends on how the relaxation time changes with energy, and not on its length. The second set of values has scattering in proportion to the density of states, which in doped crystals missed measurements by more, nearly always falling short, and sometimes had the wrong sign.", "The highest power factor is sought among the dopings of 10¹⁷ to 10²¹ per cm³ that give the coefficient the carriers' own sign, and leave the Fermi level within 0.5 eV of the gap.", "Doping only moves the Fermi level in the static crystal's bands, which is crude at 10²¹ per cm³. Phonon drag and polarons are left out, and whether the crystal can be so doped or so heated isn't calculated.", "The remaining notes are on the crystal's structure and ground state.", "r²SCAN+rVV10 puts Cu's and Ag's filled d levels too high, so such a compound's gap is typically 0.6 to 1.1 eV too narrow, and can close."], "caution": "Some of these results are doubtful; see the notes after them.", "structure": {"cell": {"a": 10.664, "b": 6.895, "c": 7.103, "beta": 130.57}, "sites": [["Ag", "4c", 0.1914, 0, 0.6772], ["Ba", "2a", 0, 0.9782, 0], ["Ge", "2b", 0, 0.5046, 0.5], ["Se", "4c", 0.1553, 0.3035, 0.8532], ["S", "4c", 0.1634, 0.6864, 0.4805]], "relaxed_in": "r²SCAN+rVV10", "starting_structure": "a calculated one from the Open Quantum Materials Database"}, "values": {"net_doping_per_cm3": [1e+18, 1e+19, 1e+20, 1e+21], "seebeck_coefficient_microvolt_per_K": {"300 K": [389, 200, 63, null], "600 K": [481, 286, 117, null], "900 K": [391, 339, 161, null]}, "seebeck_coefficient_with_scattering_by_density_of_states_microvolt_per_K": {"300 K": [338, 155, 36, null], "600 K": [427, 234, 73, null], "900 K": [389, 282, 106, null]}, "seebeck_coefficient_by_axis_microvolt_per_K": {"best conducting": {"300 K": [389, 200, 63, null], "600 K": [481, 287, 118, null], "900 K": [399, 340, 162, null]}, "second": {"300 K": [390, 200, 63, null], "600 K": [481, 287, 117, null], "900 K": [416, 339, 160, null]}, "third": {"300 K": [388, 199, 62, null], "600 K": [479, 285, 116, null], "900 K": [328, 336, 158, null]}}, "conductivity_over_relaxation_time_1e18_per_ohm_m_s": {"300 K": [0.064, 0.64, 5.8, null], "600 K": [0.061, 0.6, 5.6, null], "900 K": [0.072, 0.57, 5.3, null]}, "conductivity_over_relaxation_time_by_axis_1e18_per_ohm_m_s": {"best conducting": {"300 K": [0.079, 0.78, 7.2, null], "600 K": [0.075, 0.74, 6.9, null], "900 K": [0.088, 0.7, 6.6, null]}, "second": {"300 K": [0.077, 0.76, 7.0, null], "600 K": [0.073, 0.72, 6.7, null], "900 K": [0.084, 0.68, 6.4, null]}, "third": {"300 K": [0.038, 0.37, 3.3, null], "600 K": [0.035, 0.35, 3.2, null], "900 K": [0.044, 0.33, 3.0, null]}}, "undoped_seebeck_coefficient_microvolt_per_K": {"600 K": -64, "900 K": -41}, "undoped_seebeck_coefficient_with_scattering_by_density_of_states_microvolt_per_K": {"600 K": 119, "900 K": 100}, "undoped_seebeck_coefficient_by_axis_microvolt_per_K": {"best conducting": {"600 K": -36, "900 K": -24}, "second": {"600 K": 29, "900 K": 28}, "third": {"600 K": -242, "900 K": -169}}, "undoped_conductivity_over_relaxation_time_1e18_per_ohm_m_s": {"600 K": 0.002, "900 K": 0.044}, "undoped_conductivity_over_relaxation_time_by_axis_1e18_per_ohm_m_s": {"best conducting": {"600 K": 0.0024, "900 K": 0.053}, "second": {"600 K": 0.0022, "900 K": 0.047}, "third": {"600 K": 0.0015, "900 K": 0.032}}, "undoped_carriers_of_each_sign_per_cm3": {"600 K": 1.6e+16, "900 K": 3.8e+17}, "fermi_level_below_the_valence_band_top_eV": {"300 K": [-0.05, 0.02, 0.16, null], "600 K": [-0.16, -0.03, 0.15, null], "900 K": [-0.28, -0.11, 0.12, null]}, "conductivity_mass_in_electron_masses": {"300 K": [0.44, 0.44, 0.48, null], "600 K": [0.46, 0.47, 0.5, null], "900 K": [0.49, 0.5, 0.53, null]}, "seebeck_mass_in_electron_masses": {"300 K": [0.44, 0.45, 0.46, null], "600 K": [0.45, 0.46, 0.47, null], "900 K": [0.47, 0.47, 0.49, null]}, "highest_power_factor_over_relaxation_time_1e10_W_per_m_K2_s": {"300 K": 2.8, "600 K": 7.8, "900 K": 14}, "doping_at_that_power_factor_per_cm3": {"300 K": 3e+19, "600 K": 7e+19, "900 K": 2e+20}, "seebeck_coefficient_at_that_power_factor_microvolt_per_K": {"300 K": 130, "600 K": 136, "900 K": 134}, "gap_of_these_bands_eV": 0.77}, "ground_state": {"method": "r²SCAN+rVV10", "program": "dft", "energy_above_hull_meV_per_atom": 4, "magnetic_order": "none"}, "notes_on_the_results": {"notes": ["The undoped crystal's own electrons and holes change the coefficient by 10 μV/K or more up to 10¹⁸ per cm³ at 900 K, and the second set's often at heavier doping and lower temperature too. Those values hang on the gap, and on giving electrons and holes the same relaxation time. r²SCAN usually makes a gap too narrow. HSE06 gives these bands a gap of 1.29 eV.", "The bands have a gap of 0.77 eV, against a gap of 0.78 eV without spin–orbit coupling.", "Within 0.3 eV of their top, the valence bands have maxima at the zone-boundary point k = (1, 0, 0) (one valley). Here k is in the reciprocal axes of the conventional cell. Valleys with a barrier of under 15 meV between them count as one.", "The undoped values hang on the gap, and the coefficient above all on the assumption that electrons and holes have the same relaxation time. At 600 and 900 K the two sets disagree even in its sign, so the bands alone don't settle it. At 600 K they hold only for a perfect crystal, since a real one's defects can outnumber so few carriers. At 300 K the gap is too wide for the sums to give them.", "A null Seebeck coefficient at one doping is where the Fermi level would lie over 0.5 eV beyond the gap, which wasn't calculated."]}, "run_times": {"this_property": ["r²SCAN single point, 2 runs (8 atoms): 13 s (60 k-points) and 30 s (192 k-points) on 4 vCPUs (AMD EPYC).", "r²SCAN single point with band energies (8 atoms, 5×5×5 k-mesh, bands at 164 k-points): 19 s on 16 vCPUs (AMD EPYC).", "r²SCAN single point with band energies (8 atoms, 5×5×5 k-mesh, bands at 10 k-points): 20 s on 4 vCPUs (AMD EPYC).", "r²SCAN+SOC single point with band energies, 4 runs (8 atoms, 100 k-points): from 7 s (bands at 5 k-points) to 45 s (bands at 93 k-points) on 16 vCPUs, summing to 98 s.", "BoltzTraP2, band interpolation and Boltzmann transport (8 atoms, 6 bands, 239 irreducible k-points): 14 s on 4 vCPUs (AMD EPYC).", "BoltzTraP2, band interpolation and search for valleys (8 atoms, 6 bands, 239 irreducible k-points): 11 s on 4 vCPUs (AMD EPYC).", "Together these used 37 vCPU-minutes."]}}